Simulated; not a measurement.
{"material": "amorphous As₁₈Sb₁₅Ge₁₁Se₅₆", "family": "infrared chalcogenide glasses", "design": {"base": "Se", "second": "Ge", "second_percent": 11, "third": "As", "third_percent": 18, "fourth": "Sb", "fourth_percent": 15}, "nominal_atomic_percent": {"As": 18.0, "Ge": 11.0, "Sb": 15.0, "Se": 56.0}, "method": "One cell of this glass, which learned potentials quenched from the melt and DFT then relaxed. One cell's values scatter about the glass's. The melts were cooled under a load, which was chosen to bring six trial glasses near their measured densities. So fast a quench leaves more disorder than a real glass has, and the composition may really crystallise or unmix. VASP then calculated the cells in r²SCAN+rVV10 at one k-point, without spin. A cell counts as relaxed if no force is over 0.15 eV/Å. A learned potential proposes how the ions follow a strain or a field, and directions in which it slides are pinned. That can leave one cell's modulus a fifth too high. The moduli are Voigt's averages, an upper bound. Neighbours are counted within 0.4 Å of the sum of their covalent radii but not across four-membered rings, and their means are over the atoms. The mean bond length averages each kind of bond's median. The formation energy is from the elements' crystals and molecules, whose runs had their own cutoff and k-meshes, with no correction. The electrons' responses are plain r²SCAN's. The spectrum is of independent electrons on a finer mesh, with the empty bands raised by HSE06's shift. Tauc's line is fitted where α is 100,000 to 400,000 per cm. The index is at 1550 nm, from that spectrum alone. The index leaves out the defects' absorption, below the Tauc gap or under 0.25 eV in r²SCAN. A nearly gapless cell's index can be a fifth from the others'.", "check_against_measurements": {"summary": "Against measurements on chalcogenide films and glasses, this method's mean error, and its root-mean-square error in a change, were: density 3% low and 4% (32 cases, and 1 with no value); Young's modulus 14% low and 20% (32 cases); index 7% high and 11% (18 cases); dielectric constant κ 4% high and 24% (8 cases, and 2 with no value); Tauc gap 22% low and 29% (27 cases). Over amorphous materials of all sorts, they were 1% high and 2% for 50 bond lengths, and 1% high and 13% for 53 coordination numbers. Between like materials the Tauc gap did no better than predicting no change. There were too few cases to judge dielectric constant κ. No formation energy or thermal conductivity was compared.", "properties": {"density": {"bar": "met", "least_change_taken_as_resolved": "10%"}, "Young's modulus": {"bar": "missed, with an error in a change of 20%, against a bar of 13% and 44% for predicting no change", "least_change_taken_as_resolved": "22%"}, "refractive index": {"bar": "missed, with an error in a change of 11%, against a bar of 3.5% and 22% for predicting no change", "least_change_taken_as_resolved": "13%"}, "mean bond length": {"bar": "missed, with an error in a change of 2.7% among films, against a bar of 2% and 22% for predicting no change", "least_change_taken_as_resolved": "4%"}, "mean coordination number": {"bar": "missed, with an error in a change of 13% (15% among films), against a bar of 10% and 69% for predicting no change", "least_change_taken_as_resolved": "17%"}}, "failed": {"Tauc gap, between like materials": "an error in a change of 29%, against a bar of 9% and 24% for predicting no change"}}, "atoms_in_the_cell": {"As": 19, "Ge": 11, "Sb": 15, "Se": 57}, "density_g_per_cm3": 4.784, "youngs_modulus_gpa": 19.737, "mean_coordination": 2.569, "mean_bond_length_angstrom": 2.494, "formation_energy_ev_per_atom": -0.135, "bulk_modulus_gpa": 16.226, "shear_modulus_gpa": 7.607, "failures": [], "structure_from_the_learned_potential": {"cubic_cell_side_angstrom": 14.326, "positions_angstrom": {"As": [[12.572, 10.126, 1.659], [2.045, 8.491, 9.257], [11.756, 7.925, 13.825], [1.363, 12.014, 2.806], [5.985, 4.289, 3.278], [6.214, 7.307, 14.061], [1.876, 9.909, 1.595], [4.3, 3.528, 8.41], [9.881, 0.296, 8.608], [13.313, 11.733, 3.406], [0.469, 2.372, 0.34], [6.04, 10.743, 5.514], [9.882, 2.783, 8.483], [2.776, 8.9, 6.877], [8.569, 9.43, 9.077], [14.169, 7.725, 13.161], [10.067, 12.061, 6.198], [6.103, 3.587, 0.843], [8.448, 9.782, 0.738]], "Ge": [[13.055, 3.944, 6.934], [12.533, 2.89, 3.496], [9.62, 4.367, 1.959], [1.53, 3.946, 4.423], [6.46, 14.019, 3.399], [11.8, 11.246, 9.02], [5.293, 10.665, 13.616], [4.96, 13.234, 11.348], [1.452, 1.567, 11.823], [8.105, 1.167, 11.344], [3.413, 11.103, 7.821]], "Sb": [[10.495, 7.683, 9.894], [10.669, 10.511, 3.642], [12.92, 4.514, 11.967], [7.768, 13.437, 14.245], [7.183, 5.836, 8.721], [12.603, 11.438, 12.863], [2.846, 5.077, 11.45], [3.525, 0.655, 4.626], [14.109, 7.354, 5.118], [3.365, 6.738, 2.725], [6.261, 8.961, 10.579], [9.768, 6.834, 4.542], [12.774, 13.822, 1.829], [1.798, 0.518, 8.488], [7.99, 9.062, 6.398]], "Se": [[0.118, 4.679, 14.053], [3.154, 10.526, 10.106], [4.279, 1.109, 8.089], [10.824, 9.581, 12.303], [2.594, 5.957, 5.187], [10.888, 5.877, 12.953], [4.988, 3.749, 10.716], [8.214, 4.471, 0.058], [9.635, 6.124, 7.81], [14.06, 4.692, 3.084], [0.734, 2.741, 6.314], [4.287, 13.53, 2.581], [0.589, 9.602, 6.167], [12.304, 2.808, 8.882], [3.649, 6.709, 9.543], [13.658, 1.197, 12.837], [14.264, 8.504, 2.122], [9.74, 11.763, 1.052], [9.464, 11.546, 9.577], [7.564, 0.183, 9.287], [0.406, 9.958, 12.572], [12.944, 12.618, 10.543], [1.787, 12.671, 7.063], [5.907, 6.695, 3.139], [2.727, 2.133, 13.714], [2.201, 13.838, 10.89], [3.832, 12.464, 13.457], [7.984, 0.763, 1.931], [4.293, 8.529, 13.174], [7.014, 11.082, 12.005], [8.271, 3.964, 3.898], [12.311, 12.285, 6.951], [0.796, 13.272, 0.818], [7.595, 12.107, 4.274], [4.803, 5.333, 14.107], [6.505, 3.715, 7.374], [6.276, 10.588, 1.44], [11.254, 3.666, 5.372], [14.004, 6.651, 10.974], [8.503, 8.909, 3.176], [9.132, 3.277, 10.753], [13.63, 6.16, 7.476], [6.006, 1.209, 5.127], [6.019, 7.549, 7.048], [9.68, 0.081, 12.777], [3.382, 9.234, 3.351], [12.435, 8.993, 8.805], [1.258, 3.301, 10.181], [11.137, 2.556, 1.611], [7.535, 7.187, 12.005], [5.655, 11.89, 7.606], [2.883, 2.647, 3.0], [13.523, 0.804, 3.953], [11.572, 8.615, 5.364], [9.456, 0.054, 6.262], [11.005, 6.24, 2.328], [6.081, 0.905, 12.629]]}}, "structure_relaxed_by_dft": {"cubic_cell_side_angstrom": 14.37, "positions_angstrom": {"As": [[12.571, 10.239, 1.559], [2.064, 8.586, 9.283], [11.951, 7.962, 13.867], [1.275, 11.981, 2.874], [6.021, 4.115, 3.259], [6.263, 7.226, 14.222], [1.798, 9.868, 1.651], [4.159, 3.625, 8.392], [9.782, 0.341, 8.488], [13.24, 11.646, 3.482], [0.481, 2.413, 0.449], [5.913, 10.881, 5.252], [9.778, 2.846, 8.439], [2.761, 8.96, 6.89], [8.771, 9.589, 9.185], [0.015, 7.718, 13.198], [10.345, 12.325, 5.797], [6.222, 3.484, 0.765], [8.828, 9.957, 0.58]], "Ge": [[12.987, 3.918, 6.968], [12.586, 2.799, 3.53], [9.692, 4.382, 2.012], [1.451, 3.907, 4.582], [6.489, 14.065, 3.359], [11.85, 11.425, 9.022], [5.457, 10.633, 13.789], [5.031, 13.096, 11.42], [1.512, 1.578, 11.945], [7.999, 1.231, 11.265], [3.502, 11.152, 7.821]], "Sb": [[10.601, 7.802, 9.973], [10.165, 10.299, 2.942], [13.06, 4.522, 12.042], [7.77, 13.608, 14.226], [6.995, 6.061, 8.675], [12.903, 11.463, 12.82], [2.816, 5.141, 11.486], [3.503, 0.545, 4.645], [14.042, 7.495, 5.207], [3.13, 6.528, 2.827], [6.557, 8.996, 10.687], [10.266, 6.614, 4.786], [12.804, 13.781, 1.936], [1.733, 0.472, 8.604], [7.902, 9.273, 6.203]], "Se": [[0.168, 4.726, 14.182], [3.297, 10.563, 10.114], [4.152, 1.203, 8.004], [11.079, 9.584, 12.28], [2.589, 5.843, 5.336], [11.032, 5.908, 13.028], [4.913, 3.785, 10.691], [8.32, 4.438, 0.07], [9.408, 6.365, 7.8], [14.038, 4.685, 3.235], [0.653, 2.707, 6.475], [4.324, 13.549, 2.556], [0.539, 9.707, 6.294], [12.195, 2.84, 8.941], [3.605, 6.741, 9.563], [13.751, 1.228, 12.974], [14.182, 8.525, 2.167], [9.991, 12.097, 0.666], [9.676, 11.627, 10.022], [7.466, 0.176, 9.244], [0.621, 9.914, 12.536], [13.201, 12.675, 10.526], [1.819, 12.708, 7.131], [5.685, 6.493, 3.166], [2.738, 2.12, 13.879], [2.28, 13.907, 11.024], [3.947, 12.409, 13.586], [7.973, 0.859, 1.913], [4.379, 8.529, 13.392], [7.084, 11.175, 12.11], [8.315, 4.014, 3.951], [12.381, 12.564, 7.021], [0.764, 13.254, 0.86], [7.668, 12.179, 4.259], [4.854, 5.241, 14.117], [6.309, 3.94, 7.284], [6.647, 10.523, 1.485], [11.258, 3.408, 5.397], [14.132, 6.669, 11.022], [8.314, 8.099, 3.851], [8.961, 3.375, 10.671], [13.336, 6.175, 7.479], [5.99, 1.052, 5.216], [5.896, 7.851, 7.06], [9.62, 0.291, 12.739], [3.272, 9.057, 3.392], [12.399, 9.141, 8.692], [1.233, 3.291, 10.292], [11.18, 2.525, 1.642], [7.734, 7.274, 12.237], [5.727, 11.911, 7.464], [2.853, 2.656, 3.137], [13.651, 0.758, 4.001], [11.709, 8.783, 5.074], [9.527, 0.221, 6.133], [11.02, 6.304, 2.261], [6.003, 0.899, 12.57]]}}, "run_times": ["melt and quench on a learned NEP in LAMMPS, and an anneal on PET-MAD-S 1.6, 6 runs (98 to 102 atoms): 948 to 1,202 s each on 4 vCPUs (AMD EPYC).", "r²SCAN+rVV10 relaxation in VASP, 6 runs (98 to 102 atoms): 335 to 2,470 s each on 16 vCPUs (AMD EPYC, Intel Xeon).", "r²SCAN response to a field in VASP, 4 runs (98 to 102 atoms): 2,001 to 2,512 s each on 16 vCPUs (AMD EPYC).", "r²SCAN+rVV10 force constants in VASP, 4 runs (98 to 102 atoms): 489 to 1,358 s each on 16 vCPUs (AMD EPYC).", "r²SCAN+rVV10 elastic constants in VASP, 6 runs (98 to 102 atoms): 883 to 1,161 s each on 16 vCPUs (AMD EPYC).", "HSE06 levels in VASP, 4 runs (98 to 102 atoms): 138 to 242 s each on 16 vCPUs (AMD EPYC, Intel Xeon).", "r²SCAN optical spectrum in VASP, 4 runs (98 to 102 atoms): 357 to 768 s each on 16 vCPUs (AMD EPYC, Intel Xeon)."]}